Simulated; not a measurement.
{"formula": "Mg3ReH7", "space_group": "P6_3/mmc", "property": "dielectric response", "method": {"name": "r²SCAN perturbation theory, at 0 K", "program": "dft"}, "notes": ["The indices and the reflectance, at normal incidence, hold well below the gap and above the vibrations, and the polarisability is by Clausius and Mossotti's relation. A single permittivity is a mean over directions, and the single index and the reflectance follow from the mean electronic permittivity. The principal indices are listed lowest first, and the birefringence is their spread.", "Tensors have x along a and y in the plane of a and b, and a Born tensor is that of the atom at its site's listed position, with a row for each direction of the field. An element's sites are numbered in the structure's order.", "The listed frequencies are harmonic, at Γ and transverse, with each degenerate set given once, and a negative one is imaginary. Stability away from Γ wasn't calculated.", "The values leave out spin–orbit coupling.", "The remaining notes are on the crystal's structure and ground state.", "The gap in r²SCAN is typically 20 to 30% too narrow, by our tests."], "values": {"static_permittivity": null, "electronic_permittivity": 4.54, "ionic_permittivity": null, "refractive_index": 2.13, "principal_refractive_indices": [2.083, 2.153, 2.153], "birefringence": 0.07, "reflectance_below_the_gap": 0.13, "electronic_polarisability_Å3_per_formula_unit": 13.7, "static_permittivity_tensor": null, "electronic_permittivity_tensor": [[4.64, 0, 0], [0, 4.64, 0], [0, 0, 4.34]], "born_charges_e": [{"site": "Mg1", "mean": 1.94, "tensor": [[1.48, 0, 0], [0, 1.48, 0], [0, 0, 2.86]]}, {"site": "Mg2", "mean": 1.99, "tensor": [[2.25, 0, 0], [0, 2.25, 0], [0, 0, 1.46]]}, {"site": "Re", "mean": -4.35, "tensor": [[-4.66, 0, 0], [0, -4.66, 0], [0, 0, -3.73]]}, {"site": "H1", "mean": -1.08, "tensor": [[-0.9, 0, 0], [0, -0.9, 0], [0, 0, -1.44]]}, {"site": "H2", "mean": -0.08, "tensor": [[0.24, 0, 0], [0, -0.39, -0.39], [0, -0.39, -0.1]]}], "infrared_active_frequencies_cm-1": [70, 194, 228, 392, 555, 645, 837, 888, 1406, 1727, 1782], "permittivity_that_each_adds": null, "other_optical_frequencies_cm-1": [-119, -112, 70, 73, 154, 194, 218, 239, 244, 276, 302, 393, 415, 441, 550, 551, 584, 636, 751, 756, 833, 864, 876, 889, 1493, 1715, 1806, 1891, 1896, 1944, 1945], "highest_polar_longitudinal_frequency_cm-1": 1805}, "structure": {"cell": {"a": 4.822, "c": 10.553}, "sites": [["Mg", "2b", 0, 0, 0.25], ["Mg", "4f", "1/3", "2/3", 0.0686], ["Re", "2a", 0, 0, 0], ["H", "2c", "1/3", "2/3", 0.25], ["H", "12k", 0.1685, 0.337, 0.5981]], "relaxed_in": "r²SCAN", "starting_structure": "a calculated one from the Materials Project"}, "ground_state": {"method": "r²SCAN", "program": "dft", "energy_above_hull_meV_per_atom": 0, "magnetic_order": "none"}, "notes_on_the_results": {"notes": ["The static permittivity is too unsure to count as a result. A vibration at Γ is imaginary, at 119i cm⁻¹, so in r²SCAN the crystal would distort, unless zero-point motion or heat holds it. The ions' response holds only at a minimum. Moving the atoms along the vibration at 119i cm⁻¹ would lower the space group to P-31c. As calculated, the static permittivity would be 40.9 in the plane of a and b and 7.71 along c, with a mean of 29.8.", "The lowest optical vibration's kinetic energy is 100% H, and the highest one's 100% H.", "By site, the lowest vibration's kinetic energy is 100% H2.", "The structure's symmetry forbids piezoelectricity."], "on_the_method": {"known_error": "In our tests against measurements, in r²SCAN, electronic permittivities under 5, in transition metals' compounds, were typically 10% off (4 crystals)."}}, "run_times": {"this_property": ["r²SCAN DFPT Γ-point phonons, permittivity and Born charges with their ground state (22 atoms, 75 k-points, further k-points of its own for the field's response): 18 s on 16 vCPUs (AMD EPYC)."]}}